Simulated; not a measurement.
{"material": "amorphous Fe₆₁B₂₄Zr₁₅", "nominal_atomic_percent": {"B": 24.0, "Fe": 61.0, "Zr": 15.0}, "how_its_cells_were_made": "The learned potential PET-OMat-S 1.0 cooled 4 melts of about 100 atoms (starting temperature 2800 to 3200 K) at 76 to 89 K/ps, with its pressure corrected to DFT's, to 45% of their starting temperature, and then to 300 K in a few ps. VASP, in r²SCAN at one k-point, with collinear spin from a ferromagnetic start, then relaxed each glass's atoms and volume at 0 K. So fast a quench leaves more disorder than a real glass has, and the composition may really crystallise or unmix.", "cell": "Number 1 of 4. One cell's values scatter about the glass's.", "atoms_in_the_cell": {"B": 24, "Fe": 61, "Zr": 15}, "structure": {"method": "A learned potential's quench, relaxed in r²SCAN by VASP.", "cubic_cell_side_angstrom": 10.573, "positions_angstrom": {"B": [[0.09, 1.55, 3.93], [6.37, 3.46, 5.82], [4.56, 0.31, 0.93], [8.82, 10.5, 9.06], [7.75, 6.35, 3.6], [2.76, 5.66, 7.99], [9.2, 6.91, 2.73], [4.52, 8.07, 3.53], [3.06, 3.93, 5.45], [1.45, 7.03, 4.75], [7.0, 2.41, 0.0], [8.7, 6.83, 9.44], [0.61, 9.67, 2.17], [2.66, 10.46, 7.0], [3.65, 0.29, 8.34], [4.37, 1.99, 8.23], [10.16, 3.78, 1.36], [0.47, 2.36, 6.82], [7.83, 2.38, 3.18], [4.91, 2.43, 3.12], [8.08, 7.56, 7.93], [8.98, 7.59, 6.44], [2.55, 2.74, 0.59], [1.21, 9.59, 7.04]], "Fe": [[6.37, 3.8, 2.1], [8.63, 8.17, 4.4], [10.11, 3.57, 8.03], [3.52, 1.54, 2.03], [5.92, 8.14, 7.63], [5.61, 6.07, 3.25], [8.52, 2.52, 1.33], [0.94, 0.64, 5.74], [5.97, 3.39, 9.0], [0.43, 7.85, 3.18], [8.16, 0.45, 0.42], [2.97, 3.06, 3.63], [8.22, 1.95, 8.71], [4.8, 5.82, 8.15], [7.49, 4.23, 4.26], [3.3, 1.32, 9.98], [1.81, 0.57, 3.36], [2.73, 7.05, 3.09], [6.4, 1.76, 4.5], [7.88, 8.78, 9.81], [3.22, 9.37, 2.22], [4.52, 7.43, 1.45], [1.12, 2.92, 4.99], [8.99, 8.99, 1.89], [1.8, 5.05, 4.16], [0.91, 5.86, 9.0], [3.77, 9.44, 10.28], [10.3, 9.89, 0.06], [9.3, 5.78, 7.66], [10.03, 0.87, 2.07], [5.38, 7.75, 9.83], [6.17, 9.48, 1.16], [1.22, 6.59, 6.72], [4.49, 3.76, 6.98], [1.27, 4.53, 0.3], [1.78, 0.32, 0.92], [6.27, 1.78, 7.02], [6.62, 8.25, 3.18], [4.97, 4.04, 4.47], [6.27, 1.37, 1.81], [5.41, 5.21, 10.57], [9.8, 7.04, 0.62], [3.15, 3.82, 9.24], [5.0, 10.46, 3.38], [9.76, 3.28, 3.36], [7.64, 4.02, 7.38], [1.2, 2.76, 2.21], [6.91, 6.07, 8.82], [0.11, 8.46, 5.71], [4.93, 10.23, 6.9], [3.28, 6.18, 10.02], [4.85, 2.69, 0.4], [10.19, 10.07, 4.06], [2.22, 1.95, 7.74], [5.65, 8.84, 5.18], [1.69, 4.22, 6.96], [0.38, 5.56, 2.23], [1.67, 10.31, 9.04], [10.32, 0.63, 7.79], [8.56, 4.93, 2.26], [7.72, 0.03, 3.31]], "Zr": [[9.86, 5.61, 4.99], [7.24, 6.84, 1.04], [10.32, 8.36, 8.47], [3.81, 1.51, 5.47], [3.09, 8.19, 8.02], [1.63, 7.95, 0.55], [8.86, 2.17, 5.66], [8.67, 4.46, 10.1], [3.47, 4.73, 1.83], [0.32, 2.06, 10.11], [6.91, 6.27, 5.97], [5.99, 0.35, 9.38], [2.68, 9.14, 4.95], [3.8, 6.32, 5.56], [7.88, 9.84, 6.71]]}}, "density": {"method": "The volume that VASP's r²SCAN gave after the learned potential's quench.", "known_error": "Against 31 measured amorphous metals it was 3% high on average, and its root-mean-square error in a change was 9%.", "g_per_cm3": 7.07}}